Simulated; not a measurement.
{"formula": "W2FeIr9", "space_group": "P4/mmm", "property": "magnetic moments under pressure", "method": {"name": "r²SCAN, from cells of slightly less and more volume with the shape and atoms relaxed, at 0 K", "program": "dft", "known_error": "In our tests of r²SCAN on three strongly magnetic metals, the net moment's fall with pressure was within 12% of the measured one in two of them, but three times too small in YFe₂, and in 29 crystals whose d ln m/d ln V was 1 or more, another meta-GGA found no magnetic order in half, and typically differed by a factor of two in the rest."}, "notes": ["The values leave out spin–orbit coupling.", "The remaining notes are on the crystal's structure and ground state.", "r²SCAN can give a metal moments that are too large, or that the real one lacks, and can choose the wrong order."], "structure": {"cell": {"a": 3.854, "c": 11.562}, "sites": [["W", "2g", 0, 0, 0.3265], ["Fe", "1a", 0, 0, 0], ["Ir", "1c", 0.5, 0.5, 0], ["Ir", "2e", 0, 0.5, 0.5], ["Ir", "2h", 0.5, 0.5, 0.3343], ["Ir", "4i", 0, 0.5, 0.1692]], "relaxed_in": "r²SCAN", "starting_structure": "a calculated one from the Alexandria database"}, "values": {"log_moment_slope_with_log_volume": 0.38, "hydrostatic_bulk_modulus_GPa": 344}, "ground_state": {"method": "r²SCAN", "program": "dft", "energy_above_hull_meV_per_atom": 0, "magnetic_order": "antiferromagnetic"}, "notes_on_the_results": {"notes": ["With 2% less and more volume (steps of 0.02 in ln V), and the shape and atoms relaxed, in the same magnetic order, the pressure changes by +7.24 and −6.54 GPa, which is a bulk modulus of 344 GPa. Each 1% of volume changes a by 0.33% and c by 0.35%.", "The integral of the spin density's size, which is 0.34 μB per atom, changes by −0.81% when squeezed and by +0.73% when stretched, so d ln m/d ln V is 0.38."]}, "run_times": {"this_property": ["r²SCAN relaxation in a fixed cell, 6 runs (24 atoms, 270 k-points, spin-polarised): from 62 s (3 steps) to 3.6 min (5 steps) on 16 vCPUs, summing to 13 min."]}}